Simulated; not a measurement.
{"property": "adsorption energy", "adsorbate": "Mo(NMe2)4", "adsorbate_name": "tetrakis(dimethylamido)molybdenum", "adsorbate_formula": "C8H24MoN4", "surface": "bare Cu(111)", "series": ["Adsorption of compounds of Mo on bare Cu(111), changing the ligands", "Adsorption of the compounds M(NMe2)4 on bare Cu(111), changing the central atom M", "Adsorption of Mo(NMe2)4 on the close-packed faces of bare metals, changing the metal", "Adsorption of Mo(NMe2)4 on the metals, nitrides and oxides that meet in selective deposition, changing the surface"], "definition": "The energy of the slab with one adsorbate, less those of the relaxed clean slab and the free adsorbate, so that a negative one means binding. It has no zero-point, thermal or spin–orbit term.", "method": "Plane-wave PAW DFT, with a dipole correction and Gaussian smearing of 0.2 eV, extrapolated to none. r²SCAN+rVV10 relaxed the slabs at a cutoff of 570 eV with a shifted 2×2 mesh, and their energies are single points with a shifted 3×3 mesh. rev-vdW-DF2 and vdW-DF2 each relaxed the lowest structure and its references again, with no search of its own (so a looser form may be lower in it) and with the slab scaled to its own lattice, at 510 eV (570 for vdW-DF2). The free adsorbate is in a box, at Γ with 0.01 eV of smearing, relaxed from a conformer that the learned potential OrbMol chose. The DFT code's cutoffs are the middle of a smooth edge, and its single points have its search for lower electronic states. Its runs with the adsorbate are spin-polarised, with a free moment.", "slab": "The slab was cut from the bulk crystal, with 4 atomic layers. The lowest 2 are held at the bulk's places. Its pattern was then repeated in a wider cell. Its cell has 108 Cu, and one adsorbate on one side, which is 0.67 per nm².", "search": "The learned potential PET-MAD with D3 and another learned potential proposed poses from 240 starts and 48 further moves. DFT took a few steps in 10 trials, and went on to relax 4. The search was for the whole molecule, and didn't look for its reactions, whose products may lie much lower. Starts were put in contact, so a barrier may lie between the gas and a structure here.", "known_errors": "Against 16 measured energies of NH₃ and small organic molecules on Cu, Ag, Au and Pt, r²SCAN+rVV10 failed our check. It missed them by 0.22 eV on average (31% of their mean), always binding too strongly, and changes between like cases by 0.22 eV (42%). The other methods' errors in the energies were 11% in rev-vdW-DF2, 34% in vdW-DF2 and 55% in RPBE (4 cases). None of those adsorbates had Mo. Against the RPA on its own structures, on Cu, Ru, Mo and TiN, r²SCAN+rVV10 bound molecules more strongly by 0.42 eV on average (44%, in 38 cases), and atoms and radicals by 0.45 eV (12%, in 17). rev-vdW-DF2 did so by 21% and 13%. In 70 random cases, two searches that were at least as thorough as this one differed by over 0.05 eV in five (by up to 1.2 eV, or about 50%), and in a sixth only one of them found a minimum with the molecule whole. So a lower structure is missed in a few per cent or more. In 25 cases, 1.3 to 2 times the area moved the energy by 0.02 eV on average (1%), and 0.19 at most. On ten metallic faces two more held layers moved CO's and O's energies by 0.06 eV on average (2%), and by 0.13 at most.", "adsorption_energy_eV": {"r²SCAN+rVV10": -1.9, "rev-vdW-DF2": -1.31, "vdW-DF2": -0.32}, "agreement": "The 3 functionals agree on the sign. They span 1.58 eV, or 83% of r²SCAN+rVV10's value.", "log10_of_the_desorption_rate_per_s": {"about": "Only an estimate, which takes the binding energy for the barrier. Its prefactor of 1e16 per second is assumed, and could be off by two or three powers of ten. Each 0.1 eV of error in the energy is about another, and r²SCAN+rVV10 mostly binds too strongly, so the true rate is probably higher, and may lie outside the range. A reaction may come first.", "150 °C": {"r²SCAN+rVV10": -7, "range_over_the_functionals": [-7, 12]}, "300 °C": {"r²SCAN+rVV10": -1, "range_over_the_functionals": [-1, 13]}}, "in_r²SCAN+rVV10": {"geometry": {"about": "A bond here is a distance within 0.4 Å of the sum of two covalent radii, or 0.3 Å with H.", "binding": "Its Mo is bonded to 2 Cu of the surface; 2 of its N are each bonded to 1 Cu of the surface.", "bonds_to_the_surface": {"adsorbate Mo (which had bonds to 4 N) to surface Cu": {"ang": [2.71, 2.71], "bond_index_ICOBI": [0.26, 0.26]}, "adsorbate N (which had bonds to 2 C and 1 Mo) to surface Cu": {"ang": [2.05, 2.05], "bond_index_ICOBI": [0.22, 0.22]}}, "height_of_its_lowest_N_over_the_outermost_Cu_ang": 2.33, "its_most_changed_bonds_free_and_adsorbed_ang": {"Mo–N": [[1.94, 2.194], [1.94, 2.194], [1.94, 1.96], [1.94, 1.96]], "C–N": [[1.453, 1.467], [1.453, 1.466], [1.453, 1.465], [1.453, 1.464]], "C–H": [[1.1, 1.088], [1.1, 1.088], [1.091, 1.102], [1.091, 1.102]]}, "largest_move_in_the_slab_but_for_H_ang": {"Cu": 0.3}, "shortest_distance_to_its_periodic_images_ang": 5.17}, "parts_of_the_energy_eV": {"straining_the_slab": 0.36, "straining_the_adsorbate": 2.61, "between_its_periodic_images_without_the_slab": -0.01, "joining_the_two_in_those_shapes": -4.86}, "rVV10's_term_within_the_whole_eV": -1.22, "bader_charges_e": {"net_on_the_adsorbate's_atoms": 0.14, "at_its_closest_bonds_before_and_after": {"adsorbate Mo (which had bonds to 4 N)": [1.87, 1.79], "adsorbate N (which had bonds to 2 C and 1 Mo)": [-1.13, -1.13], "surface Cu": [-0.03, -0.17]}}, "dipole_of_the_free_adsorbate_debye": 0.0, "work_function_clean_and_covered_eV": [4.94, 3.42], "d_band_centre_of_the_clean_site_from_the_fermi_level_eV": {"Cu": -2.6}, "moments_muB": {"free_adsorbate": 0.0, "clean_slab": 0.0, "slab_with_the_adsorbate": 1.11, "of_which_on_the_adsorbate_by_hirshfeld": 1.07}, "other_relaxed_structures": [{"binding": "Its Mo is bonded to 2 Cu of the surface; 1 of its N is bonded to 1 Cu of the surface.", "closest_bonds": ["adsorbate Mo (which had bonds to 4 N) to surface Cu, 2.57 Å", "adsorbate N (which had bonds to 2 C and 1 Mo) to surface Cu, 2.09 Å"], "spin": "Unlike the main structure, this one was calculated without spin, and wasn't tested for a magnetic state.", "energy_from_the_same_zero_eV": -1.7}, {"binding": "No atom of it is within bonding distance of the surface, and it has no ordinary hydrogen bond.", "spin": "Unlike the main structure, this one was calculated without spin, and wasn't tested for a magnetic state.", "energy_from_the_same_zero_eV": -1.36}], "structure": {"about": "In Å, from the slab's nearest atom, with z along the outward normal.", "cell_ang": [[13.081, 0.0, 0.0], [-6.541, 11.329, 0.0], [0.0, 0.0, 30.0]], "adsorbate": ["Mo 1.05 -1.84 2.06", "C -1.32 -3.60 2.97", "N -0.34 -2.56 3.24", "C -0.56 -2.02 4.56", "H -1.17 -4.05 1.98", "H -2.33 -3.18 2.98", "H -1.27 -4.39 3.73", "H 0.03 -1.11 4.72", "H -0.27 -2.76 5.33", "H -1.61 -1.78 4.72", "C 2.65 -1.66 4.57", "N 2.43 -1.12 3.24", "C 3.41 -0.08 2.97", "H 2.06 -2.57 4.73", "H 2.36 -0.92 5.33", "H 3.71 -1.89 4.73", "H 4.43 -0.51 2.98", "H 3.26 0.37 1.99", "H 3.37 0.71 3.73", "C -1.46 0.07 2.48", "N -0.07 0.05 2.05", "C 0.56 1.25 2.60", "H -1.99 -0.83 2.17", "H -1.53 0.16 3.58", "H -1.99 0.94 2.06", "H 1.54 1.43 2.18", "H 0.66 1.17 3.70", "H -0.05 2.14 2.39", "C 3.56 -3.74 2.48", "N 2.16 -3.73 2.04", "C 1.54 -4.93 2.60", "H 3.63 -3.83 3.57", "H 4.09 -2.84 2.17", "H 4.10 -4.61 2.07", "H 1.44 -4.84 3.69", "H 2.16 -5.82 2.39", "H 0.56 -5.11 2.18"], "nearest_atoms_of_the_slab": ["Cu 0.00 0.00 0.00", "Cu 2.11 -3.71 0.00", "Cu -2.22 1.30 -0.32", "Cu 4.33 -5.01 -0.32", "Cu 4.35 -2.46 -0.32", "Cu -2.24 -1.24 -0.33", "Cu -2.23 -3.74 -0.32", "Cu 4.33 0.04 -0.32", "Cu -0.07 -5.01 -0.33", "Cu 2.17 1.31 -0.34", "Cu 2.17 -1.22 -0.33", "Cu -0.06 -2.49 -0.33", "Cu -0.03 2.56 -0.32", "Cu 2.15 -6.27 -0.32", "Cu 4.33 2.56 -0.30", "Cu -2.22 -6.27 -0.30", "Cu 2.15 3.82 -0.30", "Cu 6.51 -3.74 -0.31", "Cu -4.40 0.04 -0.31", "Cu -0.04 -7.52 -0.31", "Cu -2.21 3.81 -0.30", "Cu -4.40 2.55 -0.30", "Cu 6.51 -6.26 -0.30", "Cu 6.52 -1.22 -0.30", "Cu -4.41 -2.49 -0.30"]}}, "as_the_other_functionals_relaxed_it": {"rev-vdW-DF2": {"lattice_longer_by_percent": 1.3, "bond_from_its_Mo_to_Cu_ang": 2.71}, "vdW-DF2": {"lattice_longer_by_percent": 5.4, "bond_from_its_Mo_to_Cu_ang": 2.94}}, "orbital_levels_from_the_vacuum_eV": {"about": "An empty level within 1.2 eV of the vacuum is left out.", "r²SCAN+rVV10": {"free_adsorbate": {"highest_filled": -2.67}}}, "runs_below": "They are those on the slab with its adsorbate, and any that ran out of memory. The references' had like inputs, and are left out with their warnings. The first steps were stopped after six on purpose, which the DFT code can call a failure.", "run_times": ["run in the DFT code that needed more memory, 7 runs: 71 to 326 s each on 8 vCPUs (AMD EPYC).", "relaxations with a learned potential, and not DFT (145 atoms): 54 s on one shared H100.", "search for poses with the learned potential PET-MAD-S 1.6.0 and D3 (145 atoms): 2,733 s on 16 vCPUs (AMD EPYC).", "r²SCAN+rVV10 first steps from several poses in the DFT code, 3 runs (145 atoms): 1,123 to 2,037 s each on 16 vCPUs (AMD EPYC).", "r²SCAN+rVV10 relaxation, 4 runs (145 atoms): 443 to 1,252 s each on 16 vCPUs (AMD EPYC).", "r²SCAN+rVV10 single point, 2 runs (145 atoms): 1,539 to 1,729 s each on 32 vCPUs (AMD EPYC).", "r²SCAN+rVV10 single point, 2 runs (145 atoms): 621 to 1,014 s each on 16 vCPUs (AMD EPYC).", "rev-vdW-DF2 relaxation (145 atoms): 1,825 s on 16 vCPUs (AMD EPYC).", "rev-vdW-DF2 single point (145 atoms): 118 s on 32 vCPUs (AMD EPYC).", "run in the DFT code that needed more memory: 266 s on 16 vCPUs (AMD EPYC).", "vdW-DF2 relaxation (145 atoms): 876 s on 32 vCPUs (AMD EPYC).", "vdW-DF2 single point (145 atoms): 823 s on 60 vCPUs (Intel Xeon)."]}